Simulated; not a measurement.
{"material": "amorphous SiO₂/largely crystalline HfO₂ with an oxide layer of 75% Sm and 25% Ti", "family": "dipole layers between amorphous silica and largely crystalline hafnia", "design": {"dopant": "Ti", "codopant": "Sm", "share": 75}, "added_cations_1e14_per_cm2": {"Sm": 5.44, "Ti": 1.81}, "method": "Learned potentials made this structure. NEP89 quenched the two films, and PET-MAD relaxed them, and then, with every mass set to 25 u, melted the middle of the stack at 5000 K, held it at 3200 K for 4.5 ps, cooled it to 1400 K in 9 ps and then to 100 K, and relaxed it. r²SCAN in our DFT code at 500 eV (PAW, Γ point, dipole correction) then relaxed it for up to 12 steps, towards 0.12 eV/Å. Atoms tagged 0 stayed where the potentials put them, and those tagged 2 moved as one body. The undoped stacks' and crystalline oxides' values were calculated beforehand in our DFT code, with the same PAW files. A threshold shift is the vacuum step of a blank, which is the same stack with a layer of HfO₂, less this stack's. The learned potential is poor for open 4f shells, so it melted Y in place of Sm, and only the DFT relaxation tells the two apart. There Sm is trivalent, with its 4f electrons held in the core, so their levels are left out of the gap.", "check_against_measurements": "This method missed its check: for six elements, differences between mean shifts were 0.32 V off, where 0.25 was allowed and predicting no change gives 0.44. That supports a large change's direction, and not its size. The other quantities are unchecked. No measured shift was compared for Sm. Measured with Ti alone, in other stacks: about +0.25 V for 1 nm of its oxide (Maeng et al., Applied Physics Letters 96, 082905, 2010).", "limits": "There is no silicon channel, gate metal or fixed charge, and the layer was put at the interface by hand. The potentials have no explicit long-range electrostatics. PET-MAD's energies favour large dipoles more than r²SCAN's do, so it probably exaggerates differences between layers. The slab's free faces can set its gap. The melt's height is fixed by an assumed volume for each oxide, which the added thickness mostly repeats.", "note": "This is one small glass. Its step scatters from glass to glass by 0.6 to 1.2 V, depending on the layer, so only the mean of many is a prediction. A state's shares are as our DFT code divides it among the atoms, and another division would give other shares.", "caution": "Some of these results are doubtful; see the notes after them.", "zero_of_the_shifts": "The blank only adds HfO₂ to HfO₂, which should shift nothing, yet its vacuum step lies 0.26 ± 0.05 V from that of the stack with no layer, for an unknown cause. So the zero of these shifts is unsure by about that much, and those from the blank were mostly more negative than the measured ones.", "threshold_shift_of_all_cells_V": {"mean": -0.375, "standard_error": 0.073, "cells": 128, "mean_from_the_stack_with_no_layer": -0.11}, "r2SCAN": {"vacuum_step_hafnia_less_silica_eV": -0.432, "slab_gap_eV": 3.414, "highest_filled_state_shares": {"O": 0.94, "Si": 0.0, "Hf": 0.06, "Sm": 0.0, "Ti": 0.0}, "lowest_empty_state_shares": {"O": 0.26, "Si": 0.01, "Hf": 0.01, "Sm": 0.05, "Ti": 0.66}, "threshold_shift_V": -0.844, "largest_force_left_eV_per_angstrom": 0.105, "dopants": {"Sm": {"effective_coordination_number": 5.38, "oxygen_bond_angstrom": 2.329, "share_of_its_oxygens_on_Si": 0.55, "share_of_its_oxygens_on_Hf": 0.32}, "Ti": {"effective_coordination_number": 4.42, "oxygen_bond_angstrom": 1.865, "share_of_its_oxygens_on_Si": 0.5, "share_of_its_oxygens_on_Hf": 0.1}}, "Si_O_Si_bridges": 40, "oxygens_on_one_Si": 16, "O_O_bonds": 0}, "structure_from_the_learned_potentials": {"cell_angstrom": [10.5, 10.5, 29.0], "elements": "O O O O O O Si O Si Si Si O O O O O Si Si Si O O O O O O Si Si Si O O O Si O O O O Si O O O O Si O O O O Si Si O O Si Si O O Si O O O O O Si Si Si Si O O O Si O O O Si O O Hf O O Hf Hf Hf O O O Hf O O O O Hf O O O Hf O O Hf O O O O Hf O Hf O O Hf O O O O O O Hf Hf Hf O Hf Hf O O O Hf Hf O Hf O O O Hf O Hf O O O O O O O O Hf Hf O O Hf Sm O Sm Ti O O Sm O Sm Ti O O O Sm O Sm O O O O O", "tags": "010001100100101110101101100111011110100001101111011100001100000110101010222211121121122122122121222111221222211122111111122211121211212121222211111111111111111111111", "positions_angstrom": [[2.609, 7.785, 8.202], [5.888, 7.153, 11.726], [5.663, 5.964, 8.419], [4.306, 8.141, 6.254], [8.296, 1.01, 6.09], [8.586, 7.149, 12.149], [8.017, 0.575, 11.253], [8.242, 5.737, 7.414], [5.286, 4.387, 8.353], [1.98, 5.688, 11.062], [10.488, 8.053, 6.368], [6.395, 3.799, 7.343], [0.457, 0.609, 12.926], [2.153, 3.563, 5.634], [5.086, 3.763, 9.832], [1.126, 9.598, 9.591], [10.074, 8.322, 15.496], [8.825, 5.439, 5.927], [1.272, 8.042, 9.075], [3.838, 4.085, 7.691], [4.536, 1.225, 9.962], [3.21, 2.608, 11.803], [0.274, 1.742, 5.924], [5.032, 5.922, 13.912], [5.647, 2.623, 12.061], [6.728, 1.001, 6.42], [0.624, 3.317, 6.168], [4.565, 2.604, 10.861], [7.665, 6.819, 9.752], [9.499, 0.091, 10.621], [6.477, 1.127, 8.048], [5.648, 0.346, 9.184], [0.187, 7.543, 14.184], [6.827, 0.051, 10.279], [6.653, 2.511, 14.286], [6.797, 8.0, 7.438], [0.756, 3.494, 9.316], [1.538, 8.068, 5.85], [9.853, 0.628, 8.118], [2.889, 5.972, 6.178], [6.051, 10.086, 5.997], [2.02, 10.073, 16.341], [1.091, 1.79, 9.68], [4.785, 4.361, 5.274], [3.447, 6.129, 11.64], [2.0, 4.456, 9.925], [5.365, 6.436, 15.474], [0.166, 0.418, 9.488], [9.567, 6.902, 5.63], [10.141, 3.655, 10.417], [4.391, 9.016, 14.626], [7.353, 6.495, 11.339], [9.976, 4.324, 5.598], [4.895, 9.647, 8.318], [7.15, 6.618, 8.231], [6.222, 2.207, 5.437], [2.009, 7.188, 18.012], [1.282, 7.036, 10.368], [7.487, 4.775, 5.164], [0.604, 3.731, 7.722], [3.409, 4.463, 6.157], [5.507, 8.925, 7.0], [6.265, 3.812, 5.723], [4.57, 6.829, 12.621], [3.18, 9.165, 15.714], [0.049, 7.833, 8.019], [7.893, 10.231, 12.624], [2.859, 7.511, 6.618], [7.242, 4.913, 11.705], [9.984, 9.557, 6.019], [5.604, 8.108, 15.254], [9.77, 0.587, 6.511], [8.858, 3.58, 21.821], [1.865, 8.831, 21.828], [7.108, 10.244, 22.307], [3.608, 1.185, 23.836], [0.103, 2.216, 20.11], [1.9, 3.39, 16.276], [1.913, 3.332, 19.671], [5.36, 2.332, 23.409], [9.973, 7.395, 16.774], [7.139, 9.739, 20.183], [3.613, 8.876, 23.787], [0.064, 0.874, 18.644], [0.555, 9.682, 15.647], [1.861, 6.109, 22.019], [7.111, 6.435, 23.831], [1.706, 10.002, 17.931], [7.11, 4.994, 22.305], [1.86, 3.581, 21.824], [0.071, 4.76, 19.814], [5.363, 3.578, 21.822], [3.609, 10.244, 22.31], [5.533, 10.057, 18.173], [8.86, 8.829, 21.825], [6.979, 5.772, 18.212], [0.111, 6.435, 23.833], [5.358, 0.857, 22.021], [7.11, 1.186, 23.831], [9.196, 1.387, 15.165], [0.37, 6.045, 18.052], [5.546, 7.167, 18.575], [8.859, 2.332, 23.406], [3.611, 3.627, 23.781], [3.556, 7.486, 19.92], [1.862, 7.58, 23.411], [1.86, 0.859, 22.02], [0.109, 1.187, 23.834], [3.612, 6.433, 23.832], [3.568, 4.774, 20.197], [3.929, 8.209, 13.266], [0.512, 4.907, 16.124], [0.11, 10.246, 22.309], [3.61, 4.994, 22.305], [9.019, 8.638, 19.746], [8.97, 10.006, 18.236], [5.205, 3.31, 19.783], [3.743, 6.072, 18.411], [7.175, 4.729, 20.122], [2.15, 4.629, 18.034], [5.284, 4.511, 18.215], [5.361, 7.581, 23.407], [1.86, 2.332, 23.409], [0.109, 8.877, 23.784], [5.182, 8.864, 19.689], [3.531, 9.955, 20.212], [8.639, 4.569, 17.844], [8.86, 0.856, 22.019], [1.941, 8.637, 19.629], [5.358, 8.829, 21.822], [7.188, 0.592, 18.405], [3.607, 3.409, 15.418], [5.361, 6.106, 22.016], [8.17, 7.141, 18.94], [7.108, 8.878, 23.781], [6.704, 5.758, 16.118], [7.11, 3.628, 23.783], [6.89, 1.311, 16.579], [0.107, 3.628, 23.78], [0.11, 4.996, 22.306], [8.861, 7.581, 23.41], [8.861, 6.108, 22.019], [0.23, 10.008, 20.182], [8.867, 3.474, 19.61], [10.386, 5.348, 14.091], [0.198, 7.484, 19.659], [4.48, 2.188, 13.956], [0.368, 1.139, 14.606], [8.981, 2.047, 18.094], [8.227, 2.121, 11.662], [8.05, 3.126, 16.037], [3.578, 2.257, 19.594], [9.625, 8.888, 12.665], [7.408, 3.39, 12.712], [6.901, 2.172, 19.613], [4.08, 6.263, 16.405], [1.345, 2.261, 17.878], [1.0, 2.739, 11.996], [2.059, 1.082, 15.683], [7.25, 0.122, 14.793], [4.98, 10.496, 14.298], [1.155, 5.073, 12.321], [8.653, 4.076, 13.961], [0.888, 2.933, 14.303], [8.76, 9.003, 14.834]]}, "structure_after_r2SCAN": {"cell_angstrom": [10.5, 10.5, 29.0], "elements": "O O O O O O Si O Si Si Si O O O O O Si Si Si O O O O O O Si Si Si O O O Si O O O O Si O O O O Si O O O O Si Si O O Si Si O O Si O O O O O Si Si Si Si O O O Si O O O Si O O Hf O O Hf Hf Hf O O O Hf O O O O Hf O O O Hf O O Hf O O O O Hf O Hf O O Hf O O O O O O Hf Hf Hf O Hf Hf O O O Hf Hf O Hf O O O Hf O Hf O O O O O O O O Hf Hf O O Hf Sm O Sm Ti O O Sm O Sm Ti O O O Sm O Sm O O O O O", "tags": "010001100100101110101101100111011110100001101111011100001100000110101010222211121121122122122121222111221222211122111111122211121211212121222211111111111111111111111", "positions_angstrom": [[2.609, 7.785, 8.202], [6.027, 7.183, 11.647], [5.663, 5.964, 8.419], [4.306, 8.141, 6.254], [8.296, 1.01, 6.09], [8.733, 6.932, 12.179], [8.011, 0.517, 11.156], [8.242, 5.737, 7.414], [5.286, 4.387, 8.353], [2.058, 5.717, 10.989], [10.488, 8.053, 6.368], [6.395, 3.799, 7.343], [0.525, 0.569, 12.843], [2.153, 3.563, 5.634], [5.079, 3.761, 9.814], [1.16, 9.625, 9.564], [10.302, 8.396, 15.319], [8.825, 5.439, 5.927], [1.28, 8.063, 9.064], [3.838, 4.085, 7.691], [4.486, 1.22, 9.875], [3.215, 2.629, 11.737], [0.274, 1.742, 5.924], [5.148, 5.828, 13.706], [5.69, 2.485, 11.928], [6.728, 1.001, 6.42], [0.624, 3.317, 6.168], [4.555, 2.575, 10.8], [7.748, 6.826, 9.722], [9.501, 0.02, 10.535], [6.477, 1.127, 8.048], [5.628, 0.341, 9.165], [0.516, 7.738, 13.994], [6.791, -0.02, 10.239], [6.739, 2.5, 14.112], [6.797, 8.0, 7.438], [0.735, 3.551, 9.305], [1.538, 8.068, 5.85], [9.853, 0.628, 8.118], [2.889, 5.972, 6.178], [6.051, 10.086, 5.997], [2.265, 10.086, 16.174], [1.037, 1.835, 9.671], [4.785, 4.361, 5.274], [3.572, 6.116, 11.438], [2.004, 4.496, 9.858], [5.513, 6.354, 15.246], [0.182, 0.435, 9.467], [9.567, 6.902, 5.63], [10.108, 3.795, 10.363], [4.494, 8.908, 14.459], [7.454, 6.43, 11.301], [9.976, 4.324, 5.598], [4.895, 9.647, 8.318], [7.15, 6.618, 8.231], [6.222, 2.207, 5.437], [2.137, 7.21, 17.779], [1.297, 7.082, 10.372], [7.487, 4.775, 5.164], [0.604, 3.731, 7.722], [3.409, 4.463, 6.157], [5.507, 8.925, 7.0], [6.265, 3.812, 5.723], [4.678, 6.782, 12.457], [3.31, 9.031, 15.575], [0.049, 7.833, 8.019], [7.945, 10.174, 12.518], [2.859, 7.511, 6.618], [7.201, 4.853, 11.55], [9.984, 9.557, 6.019], [5.762, 8.025, 15.02], [9.77, 0.587, 6.511], [9.011, 3.603, 21.559], [2.018, 8.854, 21.566], [7.261, 10.268, 22.044], [3.761, 1.208, 23.573], [0.268, 2.228, 19.864], [1.987, 3.484, 16.066], [2.054, 3.343, 19.432], [5.513, 2.355, 23.147], [10.121, 7.391, 16.52], [7.29, 9.793, 19.934], [3.766, 8.899, 23.524], [0.205, 0.9, 18.39], [0.72, 9.763, 15.594], [2.014, 6.132, 21.756], [7.264, 6.459, 23.568], [1.944, 10.064, 17.757], [7.263, 5.018, 22.043], [2.014, 3.604, 21.562], [0.23, 4.786, 19.639], [5.516, 3.601, 21.56], [3.762, 10.267, 22.048], [5.74, 10.023, 17.876], [9.013, 8.852, 21.562], [7.123, 5.796, 18.002], [0.264, 6.458, 23.571], [5.512, 0.88, 21.759], [7.263, 1.209, 23.569], [9.329, 1.309, 15.055], [0.483, 6.054, 17.851], [5.676, 7.171, 18.307], [9.012, 2.356, 23.144], [3.764, 3.65, 23.518], [3.711, 7.501, 19.671], [2.015, 7.603, 23.148], [2.013, 0.882, 21.758], [0.262, 1.21, 23.571], [3.765, 6.457, 23.569], [3.717, 4.781, 19.936], [3.984, 8.12, 13.116], [0.567, 4.957, 15.921], [0.263, 10.269, 22.047], [3.763, 5.018, 22.042], [9.161, 8.687, 19.49], [9.107, 10.048, 17.961], [5.328, 3.325, 19.527], [3.871, 6.091, 18.167], [7.321, 4.776, 19.87], [2.241, 4.67, 17.825], [5.44, 4.524, 17.968], [5.514, 7.604, 23.144], [2.013, 2.355, 23.146], [0.262, 8.9, 23.522], [5.343, 8.876, 19.423], [3.71, 9.967, 19.941], [8.858, 4.672, 17.675], [9.013, 0.879, 21.756], [2.098, 8.651, 19.39], [5.511, 8.852, 21.56], [7.339, 0.648, 18.212], [3.709, 3.564, 15.285], [5.514, 6.13, 21.754], [8.261, 7.227, 18.692], [7.261, 8.901, 23.519], [6.869, 5.677, 15.864], [7.263, 3.652, 23.52], [6.947, 1.42, 16.431], [0.26, 3.651, 23.518], [0.263, 5.019, 22.044], [9.014, 7.604, 23.147], [9.014, 6.131, 21.756], [0.372, 10.036, 19.918], [9.023, 3.512, 19.397], [10.308, 5.572, 13.909], [0.32, 7.521, 19.398], [4.48, 2.122, 13.899], [0.503, 1.072, 14.539], [9.104, 2.089, 17.902], [8.272, 2.068, 11.44], [8.19, 3.194, 15.83], [3.706, 2.273, 19.296], [9.803, 8.883, 12.423], [7.44, 3.307, 12.528], [7.04, 2.214, 19.423], [4.225, 6.243, 16.171], [1.443, 2.28, 17.588], [0.944, 2.785, 11.987], [2.389, 1.029, 15.416], [7.312, -0.001, 14.73], [5.052, 10.388, 14.142], [1.273, 5.145, 12.283], [8.81, 3.941, 13.632], [0.979, 2.872, 14.275], [8.956, 8.961, 14.646]]}, "notes_on_the_results": {"known_limit": "Where our DFT code holds a lanthanide's 4f shell in the core, it uses pslibrary's PAW files with an added f projector. That projector was set by agreement with VASP, so a repeat in VASP isn't wholly independent. "}, "run_times": ["melt and quench of 2 cells with the learned potential PET-MAD, 64 runs (165 atoms): 2,816 to 5,030 s each on 4 vCPUs (AMD EPYC, Intel Xeon).", "r²SCAN relaxation in our DFT code, 128 runs (165 atoms): 167 to 1,316 s each on 16 vCPUs (AMD EPYC, Intel Xeon).", "HSE06 single point in our DFT code, 4 runs (165 atoms): 504 to 948 s each on 16 vCPUs (AMD EPYC, Intel Xeon)."]}